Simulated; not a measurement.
{"formula": "Rb3SmP2S8", "space_group": "P2_1", "property": "refractive index and optical absorption", "method": {"name": "r²SCAN+rVV10 by independent particles, moved to HSE06's gap, without excitons, local fields, phonons or spin–orbit coupling", "program": "our DFT code"}, "notes": ["The 4f electrons of Sm are held in the core, so every transition from or to them is missing, and the real crystal can absorb light below these onsets.", "The onsets share the error of HSE06's gap. In our tests on six semiconductors with 4f electrons in the core, HSE06's gap was narrower than the measured one, mostly an edge of absorption, by 0.35 eV on average and by up to 0.6.", "The remaining notes are on the crystal's structure and ground state.", "Sm is calculated as trivalent, with its 4f electrons held in the core, so their moment and levels are left out. Its PAW file is pslibrary's, regenerated with an added f projector that was set by agreement with VASP.", "Sm's empty 4f level may really lie below the conduction band, and narrow the gap.", "The gap in r²SCAN+rVV10 is usually too narrow, unless a real 4f level lies inside it."], "values": {"refractive_index_at_long_wavelengths": 2.09, "electronic_permittivity": 4.36, "refractive_index_at_589_nm": 2.16, "refractive_index_at_589_nm_by_polarisation": {"at 38° from c": 2.12, "along b": 2.16, "at 38° from a": 2.2}, "birefringence_at_long_wavelengths": 0.061, "birefringence_at_589_nm": 0.075, "abbe_number": 20, "onset_of_direct_absorption_at_1_per_μm_eV": 3.72, "onset_above_band_gap_eV": 0.58, "onset_of_direct_absorption_at_10_per_μm_eV": 4.45, "direct_absorption_at_589_nm_per_μm": 0, "efficiency_of_an_ideal_solar_cell_0.5_μm_thick_by_direct_absorption_percent": 0.7}, "structure": {"cell": {"a": 9.624, "b": 6.758, "c": 11.373, "beta": 89.37}, "sites": [["Rb", "2a", 0.0995, -0.001, 0.347], ["Rb", "2a", 0.1348, 0.4961, 0.0878], ["Rb", "2a", 0.3421, 0.5, 0.5657], ["Sm", "2a", 0.3888, 0.9792, 0.8493], ["P", "2a", 0.1302, 0.0018, 0.6857], ["P", "2a", 0.4067, 0.0192, 0.1607], ["S", "2a", 0.0564, 0.5072, 0.3917], ["S", "2a", 0.1497, 0.7523, 0.7891], ["S", "2a", 0.1585, 0.242, 0.7938], ["S", "2a", 0.2302, 0.9987, 0.0633], ["S", "2a", 0.3039, 0.9975, 0.5805], ["S", "2a", 0.3981, 0.2592, 0.2695], ["S", "2a", 0.433, 0.5748, 0.9557], ["S", "2a", 0.4307, 0.7703, 0.2591]], "relaxed_in": "r²SCAN+rVV10", "starting_structure": "a calculated one from the Materials Project"}, "ground_state": {"method": "r²SCAN+rVV10", "program": "our DFT code", "energy_above_hull_meV_per_atom": 0, "magnetic_order_without_4f_moments": "none"}, "notes_on_the_results": {"notes": ["Every transition is moved up by 0.72 eV, which makes the least direct gap 3.15 eV, as in HSE06. That is also its band gap, to within 0.02 eV.", "The transition across r²SCAN+rVV10's least direct gap, at Γ, is forbidden or nearly so: its Kane energy 2|p|²/m is under 0.01 eV. The first transition at that point whose mean Kane energy is 1 eV or more lies 1.60 eV higher.", "Direct absorption that is under 1 per μm, but can still matter in a thick piece, begins at the least direct gap of 3.15 eV.", "Some polarisation reaches 1 per μm at 3.67 eV, and at 3.96 eV all of them do, a spread of 0.29 eV. The first polarisation lies along b and the last at 37° from c, 90° apart.", "Up to 10 eV, the mean ε₂, smoothed, has peaks of 5.7 at 6.7 eV and 6.8 at 8.8 eV.", "Sunlight (AM1.5G) offers 1.2 mA/cm² above the band gap of 3.13 eV, of which a film 500 nm thick on a mirror, with no reflection at its front, absorbs 0.3. With only the radiative loss of a perfect absorber with that gap, a film's efficiency would be 0.7%."], "on_the_method": {"known_error": "We have no test with 4f electrons held in the core, and in our tests on 54 other crystals with direct gaps over 1.2 eV, it missed the refractive index measured below the gap by 3% on average."}}, "run_times": {"this_property": ["Our DFT code, HSE06 single point with band energies (28 atoms, 18 k-points, bands at 6 k-points): 6.4 min on 32 vCPUs (AMD EPYC).", "Our DFT code, r²SCAN+rVV10 single point with independent-particle optics, 2 runs (28 atoms, 24 k-points): 32 s (1 k-point for the optics, 60 empty bands) and 8.2 min (143 empty bands) on 16 vCPUs (AMD EPYC).", "Together these used 5.7 vCPU-hours."]}}